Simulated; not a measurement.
{"formula": "CuOsCl6", "space_group": "C2/m", "property": "band gap", "method": {"name": "HSE06, without phonons or spin–orbit coupling", "program": "dft", "known_error": "In our tests on 44 magnetic insulators of 3d metals, HSE06 missed the measured gap, mostly an edge of absorption, by 0.7 eV on average, and was usually too wide."}, "notes": ["Whether the gap is direct is judged in the zone of the magnetic cell, which is twice as large as the crystal's primitive cell and folds its bands.", "Spin–orbit coupling, which is left out, may change this gap.", "The remaining notes are on the crystal's structure and ground state.", "r²SCAN binds monovalent Cu in halides too weakly against divalent Cu and the metal, by 0.3 to 0.5 eV for each Cu atom in our tests against measurement. So it makes the real CuCl, CuBr and CuI unstable, and halides with less Cu too stable.", "The magnetic orders were compared without spin–orbit coupling, which is strong on Os, and can change which is lowest.", "r²SCAN+rVV10 can choose the wrong magnetic order, or give one to a crystal that really has none."], "structure": {"cell": {"a": 6.199, "b": 10.271, "c": 6.85, "beta": 123.39}, "sites": [["Cu", "2a", 0, 0, 0], ["Os", "2c", 0, 0, 0.5], ["Cl", "4i", 0.439, 0, 0.7206], ["Cl", "8j", -0.0025, 0.1525, 0.7574]], "relaxed_in": "r²SCAN+rVV10", "starting_structure": "a calculated one from the Alexandria database"}, "values": {"band_gap_eV": 1.76, "gap_type": "direct", "least_direct_gap_eV": 1.76, "band_gap_with_spin_orbit_eV": null}, "ground_state": {"method": "r²SCAN+rVV10", "program": "dft", "energy_above_hull_meV_per_atom": 12, "band_gap_eV": 0.19, "band_gap_with_spin_orbit_eV": 0.22, "magnetic_order": "antiferromagnetic"}, "notes_on_the_results": {"notes": ["HSE06 with spin–orbit coupling isn't set up here for magnets. The change that the coupling makes in r²SCAN+rVV10 would leave a gap of 1.79 eV, but what it does to this partly filled shell there needn't hold in HSE06."]}, "run_times": {"this_property": ["HSE06 single point with band energies (16 atoms, 18 k-points, bands at 9 k-points, spin-polarised): 54 s on 16 vCPUs (Intel Xeon)."]}}